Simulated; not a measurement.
{"formula": "ScRu4Sn3", "space_group": "I4/mmm", "property": "optical response and colour of a metal", "method": {"name": "r²SCAN", "program": "dft", "known_error": "In our tests on 21 metals, its reflectance near 633 nm missed the measured one by 4 percentage points in the median, but by 19 to 28 in copper, TiN and AuAl₂, and in an earlier test by 38 in VN."}, "notes": ["The spectrum is that of independent particles, without local fields or spin–orbit coupling. The free electrons' damping isn't calculated, but taken as 0.1 eV. The transitions between bands are smeared by 0.1 eV, and their lifetimes, which would smooth peaks and dips, are left out.", "A reflectance is a flat surface's at normal incidence, and the colour is that of its mirror reflection in daylight. They and ε are means over polarisations. The film is free-standing and has that mean ε, and the sunlight is AM1.5G. The sphere is far smaller than the wavelength, and a value for a range is a mean over photon energy. The dip is the lowest clear local minimum from 390 to 750 nm, and its place is only rough.", "The lowest plasmon is taken as the first energy at which ε₁ rises through zero with an ε₂ under 2, or under 5 if that zero is sharp. The strongest peak of energy loss can lie far higher. Over 8 eV ε₁ often grazes zero, so the plasmon can be many eV wide, and another zero could have counted. Its energy hasn't been tested against measurement."], "values": {"unscreened_plasma_energy_of_free_electrons_eV": 4.07, "least_unscreened_plasma_energy_over_polarisations_eV": 3.64, "polarisation_of_plasmon_and_onset": "across c", "lowest_plasmon_eV": 19.31, "interband_onset_eV": null, "reflectance_percent": {"450 nm": 43, "550 nm": 48, "633 nm": 48, "650 nm": 48}, "permittivity_at_633_nm": {"ε1": 11, "ε2": 19}, "dip_in_reflectance": {"wavelength_nm": 410, "reflectance_percent": 42}, "interband_ε2": {"0.5 eV": 11, "0.75 eV": 4.5, "1 eV": 8.5, "1.25 eV": 13, "1.5 eV": 15, "2 eV": 19, "3 eV": 13, "5 eV": 11}, "colour_CIELAB": {"L*": 74, "a*": 0, "b*": 4, "C*": 4}, "sunlight_absorbed_by_an_opaque_piece_percent": 53, "daylight_through_a_10_nm_film_percent": 24, "width_of_hyperbolic_range_eV": 0.0, "absorption_of_a_small_sphere_in_water_um2_per_um3": {"400 to 700 nm": 11, "700 to 1350 nm": 4.5}, "mean_interband_ε2_from_800_to_2500_nm": 9.7}, "structure": {"cell": {"a": 4.514, "c": 12.753}, "sites": [["Sc", "2a", 0, 0, 0], ["Ru", "8g", 0, 0.5, 0.1287], ["Sn", "2b", 0, 0, 0.5], ["Sn", "4e", 0, 0, 0.2469]], "relaxed_in": "r²SCAN", "starting_structure": "a calculated one from the Alexandria database"}, "ground_state": {"method": "r²SCAN", "program": "dft", "energy_above_hull_meV_per_atom": 0, "magnetic_order": "none"}, "notes_on_the_results": {"notes": ["The free electrons' plasma energy is 4.07 eV (4.3 across c and 3.6 along c). The plasmon is given for light polarised across c, where the crystal conducts best. That polarisation's ε₁ first rises through zero at 0.90 eV, but with an ε₂ of 7.0 that is too damped to count as a plasmon. The lowest zero that is sharp, or has little loss, is the plasmon at 19.31 eV.", "Up to 8 eV, the mean ε₂ of the transitions between bands has local peaks of 19 at 2.1 eV, 17 at 3.4 eV and 12 at 6.3 eV. For light polarised across c, the ε₂ of the transitions between bands is already over 1 at 0.3 eV, the lowest energy that is looked at, so no onset is given. A clear window, in which it stays under 1 just above the plasmon, is looked for only where the plasmon lies under 5 eV.", "Between 0.5 and 5 eV, a small sphere of it in water absorbs with its most prominent peak at 0.85 eV, where its cross-section for each volume is 10 μm² per μm³ and ε is −3.2 + 6.9i for the polarisation that absorbs most. By 5 eV that cross-section has risen further, to 43. The sphere's plasmon needs ε₁ near −3.5 and a small ε₂.", "From 4.74 eV to 5.26 eV, ε₁ is negative for one polarisation and positive for another, and that is the widest of several such stretches. But to count as hyperbolic it has to be larger in size than ε₂ in both, and no such range is 0.05 eV wide. Within that stretch it comes nearest at 5.12 eV, where ε is −1.5 + 9.3i across c and 1.8 + 11i along c."]}, "run_times": {"this_property": ["r²SCAN single point with independent-particle optics (8 atoms, 512 k-points, 65 empty bands): 14 min on 4 vCPUs (AMD EPYC)."]}}